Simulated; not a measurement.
{"formula": "SrPt4Sb6", "space_group": "C2/c", "property": "relaxed structure and formation energy", "method": {"name": "r²SCAN", "program": "our DFT code", "known_error": "On compounds other than oxides and halides in our tests, it missed measured formation enthalpies by 0.06 eV per atom and volumes by 1.6% on average. Its competing phases and elements may have used any of our builds. Put on one zero, their energies agreed within 0.13 meV per atom in nine of ten, but about one magnetic run in fifty ended in another state."}, "notes": ["A learned potential took the relaxation's first steps, and DFT finished it. No distortion of lower symmetry was looked for, except any that an order of spins or orbitals brings, so the crystal may be unstable against one.", "The values with spin–orbit coupling rest on a further run, with no atom moved. All the others leave it out. In our tests on six compounds, our DFT code and VASP differed by 0.01 eV per atom on average in the coupling's effect on the formation energy.", "The hull is built from a list of measured and predicted phases of these elements, in the same method. Most of those were relaxed by a learned potential and then loosely by DFT, which in a few left the potential's cell as it was.", "In our tests the cohesive energies of 22 transition metals missed by 0.4 eV per atom on average, and a compound carries its elements' errors in proportion.", "A label such as Pt1 counts that element's sites, in the structure's order.", "The formation energy is relative to fcc Sr (ferromagnetic in r²SCAN, unlike the real metal; the moments lower that metal by about 8 meV per Sr atom), fcc Pt and rhombohedral Sb.", "Our list of phases has no other structure of this formula, so none was compared.", "Its band edges weren't searched for again with spin–orbit coupling, so its gap with that may be too wide. Its two gaps alone don't show whether spin–orbit coupling has inverted the bands."], "caution": "Some of these results are doubtful; see the notes after them.", "structure": {"cell": {"a": 9.281, "b": 8.968, "c": 12.986, "beta": 91.42}, "sites": [["Sr", "4e", 0, 0.0883, 0.25], ["Pt", "4a", 0, 0, 0], ["Pt", "4b", 0, 0.5, 0], ["Pt", "8f", 0.2174, 0.213, 0.7506], ["Sb", "8f", 0.1226, 0.2455, 0.9402], ["Sb", "8f", 0.124, 0.4828, 0.6881], ["Sb", "8f", 0.2473, 0.3794, 0.439]], "relaxed_in": "r²SCAN", "before_relaxation": {"source": "a guess, made by putting other elements into another crystal's structure, and relaxing or resizing it with learned potentials", "space_group": "C2/c", "cell": {"a": 9.305, "b": 8.996, "c": 12.99, "beta": 90.97}, "sites": [["Sr", "4e", 0, 0.0769, 0.25], ["Pt", "4a", 0, 0, 0], ["Pt", "4b", 0, 0.5, 0], ["Pt", "8f", 0.2192, 0.2181, 0.7496], ["Sb", "8f", 0.123, 0.2461, 0.9395], ["Sb", "8f", 0.1243, 0.487, 0.6886], ["Sb", "8f", 0.2494, 0.3797, 0.4397]]}}, "values": {"formation_energy_eV_per_atom": -0.691, "energy_above_hull_meV_per_atom": 0, "cohesive_energy_eV_per_atom": 4.31, "band_gap_eV": 0.0, "states_at_fermi_level_per_eV_per_atom": 0.009, "unenhanced_sommerfeld_coefficient_mJ_per_K2_per_mol_of_atoms": 0.02, "density_g_per_cm3": 9.83, "volume_Å3_per_atom": 24.56, "magnetic_order": "none", "formation_energy_with_spin_orbit_eV_per_atom": -0.665, "band_gap_with_spin_orbit_eV": 0.09, "dimensions_of_bonding": 3, "is_polar": false, "nearest_neighbours_Å": {"Pt–Sb": 2.61, "Sr–Pt": 3.17}, "neighbours": {"Sr": "6 Pt (2 at 3.17, 2 at 3.34 and 2 at 3.37 Å) and 2 Sb at 3.62 Å [4 more Sb at 3.91 to 4.03 Å]", "Pt1 and Pt3": "4 Sb at 2.61 to 2.69 Å and 2 Sr at 3.17 to 3.37 Å", "Pt2": "6 Sb (4 at 2.67 and 2 at 2.68 Å) [octahedron, angles 82 to 98°]", "Sb1 and Sb3": "3 Pt at 2.61 to 2.68 Å and 1 Sb at 2.80 to 2.81 Å", "Sb2": "3 Pt (1 at 2.65, 1 at 2.68 and 1 at 2.69 Å), 1 Sb at 2.84 Å and 1 Sr at 3.62 Å [2 more Sb at 3.51 to 3.58 Å]"}, "lowest_mixture_of_other_formulas": [{"formula": "PtSb2", "space_group": "Pa-3", "share_of_atoms": 0.545, "formation_energy_eV_per_atom": -0.53, "structure_is_from": "the Materials Project"}, {"formula": "SrPt2Sb2", "space_group": "P4/nmm", "share_of_atoms": 0.455, "formation_energy_eV_per_atom": -0.847, "structure_is_by_analogy": true}], "energy_above_that_mixture_meV_per_atom": -16}, "notes_on_the_results": {"notes": ["The states at the Fermi level are averaged over about 0.1 eV. The mesh of k-points doesn't resolve so few, so they and the Sommerfeld coefficient are only rough.", "No moments survive from a start with parallel spins.", "Any gap is under 0.05 eV, as the valence and conduction bands touch or nearly do. They are at most 0.04 eV apart.", "Its bands, in r²SCAN, touch or overlap only slightly, and that functional can close a real gap."]}, "run_times": {"relaxation_and_ground_state": ["The learned potential PET-MAD, first guess at the structure, which DFT may not use (22 atoms): 10 s on 4 vCPUs (AMD EPYC).", "Our DFT code, r²SCAN single point, 2 runs (22 atoms): 29 s (24 k-points, light settings) and 49 s (16 k-points, spin-polarised) on 4 vCPUs (Intel Xeon).", "Our DFT code, r²SCAN single point, 3 runs (22 atoms): from 12 s (24 k-points, spin-polarised, light settings) to 35 s (128 k-points) on 16 vCPUs (Intel Xeon), summing to 71 s.", "Our DFT code, r²SCAN relaxation (22 atoms, 48 k-points, 7 steps): 35 s on 16 vCPUs (Intel Xeon).", "Our DFT code, r²SCAN single point with band energies, 4 runs (22 atoms, 48 k-points): from 29 s (bands at 30 k-points) to 45 s (bands at 89 k-points) on 16 vCPUs (Intel Xeon), summing to 2.4 min.", "Our DFT code, r²SCAN single point with density of states (22 atoms, 48 k-points, 384-point k-mesh for the density of states): 75 s on 16 vCPUs (Intel Xeon).", "Our DFT code, r²SCAN+SOC single point with density of states (22 atoms, 48 k-points, 384-point k-mesh for the density of states): 43 min on 16 vCPUs (Intel Xeon).", "Our DFT code, r²SCAN+SOC single point with band energies (22 atoms, 48 k-points, bands at 13 k-points): 59 s on 16 vCPUs (Intel Xeon).", "Together these used 13 vCPU-hours."]}}